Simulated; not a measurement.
{"formula": "Ca3Bi4", "space_group": "Cmcm", "property": "plasma frequency and Fermi velocity", "method": {"name": "r²SCAN+rVV10", "program": "The DFT code and BoltzTraP2 26.3.1", "known_error": "In our tests on 28 metals, its plasma frequencies missed the measured ones by 13% in the median and were mostly too high, most of all in the magnets Fe and FeSn, at 1.7 and 2.6 times the measured."}, "notes": ["BoltzTraP2 interpolated the bands from 4200 irreducible k-points. The sums over the Fermi surface are at 300 K, without spin–orbit coupling. The plasma frequency is Drude's, unscreened. All electrons are taken to have one mean free path λ, which isn't calculated. Correlations that make electrons heavier are left out."], "structure": {"cell": {"a": 4.451, "b": 12.138, "c": 16.527}, "sites": [["Ca", "4c", 0, 0.0854, 0.25], ["Ca", "8f", 0, 0.3445, 0.0965], ["Bi", "4a", 0, 0, 0], ["Bi", "4c", 0, 0.8188, 0.25], ["Bi", "8f", 0, 0.3621, 0.6087]], "relaxed_in": "r²SCAN+rVV10", "starting_structure": "a calculated one from the Alexandria database"}, "values": {"plasma_frequency_eV": 1.98, "rms_fermi_velocity_1e5_m_per_s": 3.67, "resistivity_times_mean_free_path_1e-16_ohm_m2": 51.0, "lowest_plasma_frequency_eV": 1.43, "highest_plasma_frequency_eV": 2.33, "resistivity_times_mean_free_path_along_best_axis_1e-16_ohm_m2": 39.5, "resistivity_times_mean_free_path_along_worst_axis_1e-16_ohm_m2": 79.0}, "ground_state": {"method": "r²SCAN+rVV10", "program": "dft", "energy_above_hull_meV_per_atom": 48, "magnetic_order": "none"}, "notes_on_the_results": {"notes": ["The plasma frequency is 2.33 eV along a, 2.07 along c and 1.43 along b, with a root mean square of 1.98. On their own k-mesh, these sums have 0.36 states per eV and atom at the Fermi level.", "The resistivity times λ is 39.5 × 10⁻¹⁶ Ω m² along a, 47.9 along c and 79.0 along b, with a harmonic mean of 51.0."]}, "run_times": {"this_property": ["r²SCAN+rVV10 single point with band energies, 13 runs (14 atoms, 120 k-points): from 15 s (bands at 48 k-points) to 1.9 min (bands at 1,605 k-points) on 16 vCPUs (AMD EPYC), summing to 12 min.", "BoltzTraP2, band interpolation and Boltzmann transport, 5 runs (14 atoms): from 2 s (7 bands, 48 irreducible k-points) to 15 s (8 bands, 1,605 irreducible k-points) on 4 vCPUs (AMD EPYC), summing to 26 s.", "BoltzTraP2, band interpolation and Boltzmann transport (14 atoms, 8 bands, 4,200 irreducible k-points): 62 s on 32 vCPUs (AMD EPYC).", "Together these used 3.8 vCPU-hours."]}}